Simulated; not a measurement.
{"formula": "FeRh3Ir", "space_group": "P2_1/m", "property": "plasma frequency and Fermi velocity", "method": {"name": "r²SCAN", "program": "The DFT code and BoltzTraP2 26.3.1", "known_error": "In our tests on 28 metals, its plasma frequencies missed the measured ones by 13% in the median and were mostly too high, most of all in the magnets Fe and FeSn, at 1.7 and 2.6 times the measured."}, "notes": ["BoltzTraP2 interpolated the bands from 12150 irreducible k-points. The sums over the Fermi surface are at 300 K, without spin–orbit coupling. The plasma frequency is Drude's, unscreened. All electrons are taken to have one mean free path λ, which isn't calculated. Correlations that make electrons heavier are left out.", "These are the figures of the magnetic order that is given, and can change much with that order.", "The remaining notes are on the crystal's structure and ground state.", "r²SCAN puts the magnetic metals Cr, Fe and Co too low in energy beside many of their compounds, so one that has been made can seem unstable, most of all where that element is among its competing phases.", "r²SCAN can give a metal moments that are too large, or that the real one lacks, and can choose the wrong order."], "structure": {"cell": {"a": 5.967, "b": 3.809, "c": 5.983, "beta": 89.95}, "sites": [["Fe", "2e", 0.2485, 0.25, 0.2505], ["Rh", "2e", 0.0482, 0.25, 0.6483], ["Rh", "2e", 0.4533, 0.25, 0.8533], ["Rh", "2e", 0.6458, 0.25, 0.4466], ["Ir", "2e", 0.8535, 0.25, 0.0512]], "relaxed_in": "r²SCAN", "starting_structure": "a calculated one from the Alexandria database"}, "values": {"plasma_frequency_eV": 3.21, "rms_fermi_velocity_1e5_m_per_s": 2.36, "resistivity_times_mean_free_path_1e-16_ohm_m2": 12.4, "lowest_plasma_frequency_eV": 3.01, "highest_plasma_frequency_eV": 3.33, "resistivity_times_mean_free_path_along_best_axis_1e-16_ohm_m2": 11.7, "resistivity_times_mean_free_path_along_worst_axis_1e-16_ohm_m2": 13.6}, "ground_state": {"method": "r²SCAN", "program": "dft", "energy_above_hull_meV_per_atom": 32, "magnetic_order": "antiferromagnetic"}, "notes_on_the_results": {"notes": ["The plasma frequency is 3.33 eV at 2° from [101], 3.28 along b and 3.01 at 2° from [10−1], with a root mean square of 3.21. On their own k-mesh, these sums have 0.96 states per eV and atom at the Fermi level.", "The resistivity times λ is 11.7 × 10⁻¹⁶ Ω m² along b, 12.0 at 16° from [101] and 13.6 at 16° from [10−1], with a harmonic mean of 12.4."]}, "run_times": {"this_property": ["r²SCAN single point with band energies, 78 runs (20 atoms, 330 k-points, spin-polarised): from 51 s (bands at 82 k-points) to 2.4 min (bands at 283 k-points) on 16 vCPUs (AMD EPYC), summing to 2.4 h.", "BoltzTraP2, band interpolation and Boltzmann transport, 4 runs (20 atoms): from 7 s (32 bands, 82 irreducible k-points) to 29 s (32 bands, 1,525 irreducible k-points) on 4 vCPUs (AMD EPYC), summing to 57 s.", "BoltzTraP2, band interpolation and Boltzmann transport, 2 runs (20 atoms, 32 bands): 59 s (4,270 irreducible k-points) and 7.9 min (12,150 irreducible k-points) on 32 vCPUs.", "Together these used 43 vCPU-hours."]}}